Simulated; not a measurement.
{"formula": "Tl2PaSb2S6", "space_group": "C2/m", "property": "refractive index and optical absorption", "method": {"name": "r²SCAN+rVV10 by independent particles, moved to HSE06's gap, without excitons, local fields, phonons or spin–orbit coupling", "program": "dft", "known_error": "In our test on PbTe, whose gap spin–orbit coupling nearly closes, this method falsely made it a solar cell of 28% efficiency."}, "notes": ["Spin–orbit coupling, which is left out, splits a partly filled f shell, and may change the gap and this spectrum markedly.", "The onsets share the error of HSE06's gap. We have no test on such magnets, and in our tests on four magnetic dioxides of actinides HSE06 missed the measured gap by 0.3 eV on average.", "Coordinates of k are in the reciprocal axes of the conventional cell.", "The remaining notes are on the crystal's structure and ground state.", "Few compounds of Pa have been made, so a missing competing phase is likelier than usual.", "A partly filled 5f shell has several states in r²SCAN, and a calculation can end in one that is up to 0.1 eV per atom above the lowest, with another gap and another ranking of the magnetic orders.", "r²SCAN puts the filled 5f levels of protactinium too high and the empty ones too low, so the real gap may be much wider than r²SCAN's.", "The ground state's two gaps alone don't show whether spin–orbit coupling has inverted the bands.", "With spin–orbit coupling a gap in r²SCAN+rVV10 is usually too narrow, unless the bands are inverted, so it needn't be nearer the real one than the gap without.", "r²SCAN+rVV10 can choose the wrong magnetic order, or give one to a crystal that really has none."], "caution": "Some of these results are doubtful; see the notes after them.", "values": {"refractive_index_at_long_wavelengths": 2.85, "electronic_permittivity": 8.12, "refractive_index_at_589_nm": 3.03, "refractive_index_at_589_nm_by_polarisation": {"at 34° from c": 2.91, "at 16° from a": 3.09, "along b": 3.09}, "birefringence_at_long_wavelengths": 0.204, "birefringence_at_589_nm": 0.184, "abbe_number": null, "onset_of_direct_absorption_at_1_per_μm_eV": 1.87, "onset_above_band_gap_eV": 0.17, "onset_of_direct_absorption_at_10_per_μm_eV": 3.44, "direct_absorption_at_589_nm_per_μm": 2.8, "efficiency_of_an_ideal_solar_cell_0.5_μm_thick_by_direct_absorption_percent": 20.0}, "structure": {"cell": {"a": 6.932, "b": 12.104, "c": 7.741, "beta": 107.72}, "sites": [["Tl", "4g", 0, 0.1661, 0], ["Pa", "2c", 0, 0, 0.5], ["Sb", "4h", 0, 0.3323, 0.5], ["S", "4i", 0.2619, 0, 0.2969], ["S", "8j", 0.2316, 0.1666, 0.6994]], "relaxed_in": "r²SCAN+rVV10", "starting_structure": "a calculated one from the Alexandria database"}, "ground_state": {"method": "r²SCAN+rVV10", "program": "dft", "energy_above_hull_meV_per_atom": 77, "magnetic_order": "ferromagnetic", "kind_of_order_is_decided_in_this_method": false}, "notes_on_the_results": {"notes": ["Spin–orbit coupling takes much of r²SCAN+rVV10's gap, so this spectrum, which lacks it, may be far from the real one.", "Every transition is moved up by 1.28 eV, which makes the least direct gap 1.70 eV, as in HSE06. That is also its band gap.", "The transition across r²SCAN+rVV10's least direct gap, at the zone-boundary point k = (0.5, 0.5, −0.5), is forbidden or nearly so: its Kane energy 2|p|²/m is under 0.01 eV. The first transition at that point whose mean Kane energy is 1 eV or more lies 1.79 eV higher.", "The polarisations' onsets lie close together: their spread, from where one reaches 1 per μm to where all do, is 0.08 eV.", "Up to 9 eV, the mean ε₂, smoothed by 0.1 eV, has peaks of 0.84 at 2.0 eV, 12 at 3.9 eV and 18 at 5.0 eV.", "Light of 589 nm lies above the direct gap, so the index there is the real part of a complex one, which we haven't tested and which can change fast with the wavelength. The mean index rises by 0.0633 from 656 to 486 nm, for an Abbe number of 32.1, which doesn't count, since the crystal absorbs at or near those wavelengths.", "Sunlight (AM1.5G) offers 22.5 mA/cm² above the band gap of 1.70 eV, of which a film 500 nm thick on a mirror, with no reflection at its front, absorbs 15.6. With only the radiative loss of a perfect absorber with that gap, a film's efficiency would be 20.0%. That is as uncertain as the absorption near the edge.", "The shift exceeds the gap that it corrects, so the strength of the absorption near the edge is uncertain. Where that absorption is strong, the index is uncertain too, even at long wavelengths. In a magnet one shift for all transitions is crude, and those within an ion's own shell, which colour many such crystals, are missing. With Tl and Pa, spin–orbit coupling could lower the edge by anything from almost nothing to about 1.2 eV, and no value from this spectrum is corrected for that. If p, d or f levels of Tl, Pa and Sb form a band edge, spin–orbit coupling mixes them, which can brighten a weak or forbidden transition, though not one that parity forbids. r²SCAN+rVV10 misplaces the f levels of Pa, so the transitions from or to them are unreliable.", "The remaining notes are on the crystal's structure and ground state.", "The ground state's moments on protactinium are the spins alone, without the orbital moments that spin–orbit coupling brings. The real moments on protactinium, and their order, may be quite different, or they may vanish.", "The magnetic order is undecided, since the lowest states are too close to rank with confidence."]}, "run_times": {"this_property": ["HSE06 single point with band energies, 2 runs (11 atoms, 3×3×3 k-mesh, bands at 9 k-points, spin-polarised): 6.1 to 6.3 min each on 16 vCPUs (Intel Xeon).", "PBEsol+U single point, 2 runs (11 atoms, 12 k-points, spin-polarised): 15 to 20 s each on 4 vCPUs (Intel Xeon).", "PBEsol+U search for the lowest filling of the orbitals (11 atoms, 12 k-points, spin-polarised, light settings): 31 s on 4 vCPUs (Intel Xeon).", "r²SCAN+rVV10 single point with independent-particle optics, 2 runs (11 atoms, 180 k-points, spin-polarised): 97 s (1 k-point for the optics, 27 empty bands) and 12 min (68 empty bands, k·p interpolation between the k-points) on 16 vCPUs (Intel Xeon).", "Together these used 6.9 vCPU-hours."]}}